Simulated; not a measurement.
{"formula": "Au2GaAl", "space_group": "P2_1/c", "property": "Mössbauer parameters", "of": {"nucleus": "197Au"}, "method": {"name": "r²SCAN", "program": "dft", "known_error": "Those of linear gold(I) were 11 to 38% too small, and those of square-planar gold(III) up to 1.9 mm/s off, most of all where the measured one is near zero."}, "notes": ["Spin–orbit coupling is left out, which can move the gradients at and beside Au. In our tests it moved some heavy elements' by next to nothing, and Bi's in Bi₂Se₃ by over half.", "The line was fitted to shifts from −1.47 to +2.45 mm/s, so one outside that range may be further off."], "structure": {"cell": {"a": 7.601, "b": 6.697, "c": 6.092, "beta": 104.62}, "sites": [["Au", "4e", 0.1112, 0.1984, 0.0214], ["Au", "4e", 0.3164, 0.6874, 0.6091], ["Ga", "4e", 0.359, 0.0533, 0.7826], ["Al", "4e", 0.1171, 0.5521, 0.8544]], "relaxed_in": "r²SCAN", "starting_structure": "a calculated one from the Alexandria database"}, "values": {"sites": {"Au1": {"isomer_shift_mm_per_s": null, "quadrupole_splitting_mm_per_s": -1.18, "Vzz_1e21_V_per_m2": -11.0, "asymmetry": 0.17, "Vzz_axis": "at 20° to its shortest bond (to Al)"}, "Au2": {"isomer_shift_mm_per_s": null, "quadrupole_splitting_mm_per_s": -1.18, "Vzz_1e21_V_per_m2": -10.5, "asymmetry": 0.63, "Vzz_axis": "at 50° to its shortest bond (to Ga)"}}}, "ground_state": {"method": "r²SCAN", "program": "dft", "energy_above_hull_meV_per_atom": 60, "magnetic_order": "none"}, "notes_on_the_results": {"notes": ["The parameters are for atoms at rest. Velocities are for the γ ray of 77.3 keV. The splitting has the sign of eQVzz, for the ground level's tabulated quadrupole moment Q of +547 mb (Stone, IAEA, INDC(NDS)-0833, 2021). A site's number counts its element's sites in the structure's order.", "At Au1 the isomer shift comes out as +3.38 mm/s.", "At Au2 the isomer shift comes out as +4.26 mm/s.", "By Löwdin's projections in the DFT code, Au1's d orbitals hold 9.58 electrons, and dxy + dx²−y² − (dxz + dyz)/2 − dz² is +0.03, with z along the axis of Vzz; Au2's d orbitals hold 9.59 electrons, and dxy + dx²−y² − (dxz + dyz)/2 − dz² is +0.03, with z along the axis of Vzz. These counts move charge from anions to cations, so they compare only between sites with like neighbours, and to about 0.03 electron. A positive imbalance makes Vzz more positive, but uneven p orbitals, which aren't counted, often outweigh it.", "The isomer shift is against a source in Pt, from the density at the nucleus by a straight line that is fitted to the measured shifts of 12 sites. It misses those by nearly a fifth of their range, so the shift isn't given as a value."]}, "run_times": {"this_property": ["r²SCAN single point with electric field gradients (16 atoms, 630 k-points): 1.9 min on 16 vCPUs (Intel Xeon).", "r²SCAN single point with electric field gradients on a coarser k-mesh as a check (16 atoms, 300 k-points): 70 s on 4 vCPUs (Intel Xeon).", "r²SCAN single point (16 atoms, 300 k-points): 37 s on 16 vCPUs (Intel Xeon).", "Together these used 45 vCPU-minutes."]}}